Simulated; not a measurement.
{"formula": "AlSiP3", "space_group": "Pnma", "property": "point defect", "of": {"defect": "N on P's site", "site": ["P", "4c", 0.1136, 0.25, 0.0878]}, "method": {"name": "HSE06 supercell at one k-point, with the atoms held where r²SCAN left them after a search in PBEsol, and corrected for its size", "program": "VASP 6.6.1, with our DFT code for the band gap and the permittivities, and pydefect 0.10.1 for the correction", "known_error": "This sort of defect wasn't checked systematically, but donors' levels deeper than 0.1 eV were 0.3 eV from measured ones on average, and anion vacancies' 0.5 eV."}, "notes": ["VASP then ran HSE06 on one of the defect's structures and on the perfect cell, with the atoms held. Those are the states that were stable in r²SCAN or might become so, and the hybrid hasn't tested any other charge. The valence-band top is the perfect cell's highest level, moved by r²SCAN's step from its k-point to the true top, and the gap of 0.9 eV is HSE06's by our DFT code.", "An electron that might trap itself beside it wasn't sought. Only the nearest neighbours are listed, so longer bonds may be left out."], "structure": {"cell": {"a": 5.886, "b": 9.886, "c": 6.114}, "sites": [["Al", "4a", 0, 0, 0], ["Si", "4c", 0.0001, 0.25, 0.4378], ["P", "4c", 0.1136, 0.25, 0.0878], ["P", "8d", 0.1101, 0.0588, 0.6068]], "relaxed_in": "r²SCAN", "starting_structure": "a measured one from the Crystallography Open Database"}, "values": {"host_band_gap_eV": 0.87, "stable_charges": [0], "transition_levels": []}, "ground_state": {"method": "r²SCAN", "program": "our DFT code", "energy_above_hull_meV_per_atom": 12, "magnetic_order": "none"}, "notes_on_the_results": {"notes": ["Charges from +2 to −2 were calculated, in a supercell of 80 atoms whose images lie 11.8 Å apart. There, at one mean-value k-point, away from Γ, VASP relaxed 19 defect structures with PBEsol, and then, with r²SCAN, the best at each charge that the defect held. A relaxation stops, often at its first step in the second functional, once it is predicted to gain under 4 meV more in the first or 8 meV in the second, and that gain is counted. One that runs out of steps may have up to 50 meV left. The size correction (after Kumagai and Oba) uses a static permittivity of 15 to 22 by axis. Of two sites it is on the one that is lowest at a charge of 0, by 0.12 eV in PBEsol. Its other charges were started only there, and on another site its levels may differ.", "The defect is neutral at every Fermi level, with no level found in the gap. No positive state was found to be stable in the gap. No negative state was found to be stable in the gap.", "Counting from the valence-band top, the study from r²SCAN's energies, in the same gap, has no level in the gap.", "At a charge of 0, it has 2 Si at 1.77 Å and 1 Al at 2.05 Å, where P had 2 Si at 2.24 to 2.28 Å and 2 Al at 2.62 Å (of which 1 Al is now 3.43 Å away), and lies 0.5 Å off the site.", "The remaining notes are on the crystal's structure and ground state.", "At its size, the gap in r²SCAN is typically 20 to 40% too narrow, by our tests, and can be under half the real one."]}, "run_times": {"this_property": ["Our DFT code, r²SCAN single point (20 atoms, 36 k-points): 7 s on 4 vCPUs (AMD EPYC).", "Our DFT code, HSE06 single point with band energies (20 atoms, 75 k-points, bands at 6 k-points): 4.6 min on 16 vCPUs (AMD EPYC).", "Our DFT code, r²SCAN single point with band energies (20 atoms, 75 k-points, bands at 4 k-points): 11 s on 4 vCPUs (AMD EPYC).", "Our DFT code, r²SCAN DFPT Γ-point phonons, permittivity and Born charges with their ground state (20 atoms, 48 k-points, 280-point k-mesh for the density and further k-points of its own for the field's response): 88 s on 16 vCPUs (AMD EPYC).", "pydefect, finite-size charge corrections, 16 runs: 2 to 3 s each on 4 vCPUs (AMD EPYC), summing to 40 s.", "Its runs, timed or not, include those on the perfect crystal, and the semilocal search for the defect's structures."]}}